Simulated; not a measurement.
{"material": "amorphous Si₃₇Te₃₉Se₂₄", "family": "selector and phase-change alloys", "design": {"base": "Te", "second": "Si", "second_percent": 37, "third": "Se", "third_percent": 24, "fourth": null, "fourth_percent": 0}, "nominal_atomic_percent": {"Se": 24.0, "Si": 37.0, "Te": 39.0}, "method": "One cell of this glass, which learned potentials quenched from the melt and DFT then relaxed. One cell's values scatter about the glass's. The melts were cooled under a load, which was chosen to bring six trial glasses near their measured densities. So fast a quench leaves more disorder than a real glass has, and the composition may really crystallise or unmix. VASP then calculated the cells in r²SCAN+rVV10 at one k-point, without spin. A cell counts as relaxed if no force is over 0.15 eV/Å. A learned potential proposes how the ions follow a strain or a field, and directions in which it slides are pinned. That can leave one cell's modulus a fifth too high. The moduli are Voigt's averages, an upper bound. Neighbours are counted within 0.4 Å of the sum of their covalent radii but not across four-membered rings, and their means are over the atoms. The mean bond length averages each kind of bond's median. The formation energy is from the elements' crystals and molecules, whose runs had their own cutoff and k-meshes, with no correction. The electrons' responses are plain r²SCAN's. The spectrum is of independent electrons on a finer mesh, with the empty bands raised by HSE06's shift. Tauc's line is fitted where α is 100,000 to 400,000 per cm. The index is at 1550 nm, from that spectrum alone. The index leaves out the defects' absorption, below the Tauc gap or under 0.25 eV in r²SCAN. A nearly gapless cell's index can be a fifth from the others'.", "check_against_measurements": {"summary": "Against measurements on chalcogenide films and glasses, this method's mean error, and its root-mean-square error in a change, were: density 3% low and 4% (32 cases, and 1 with no value); Young's modulus 14% low and 20% (32 cases); index 7% high and 11% (18 cases); dielectric constant κ 4% high and 24% (8 cases, and 2 with no value); Tauc gap 22% low and 29% (27 cases). Over amorphous materials of all sorts, they were 1% high and 2% for 50 bond lengths, and 1% high and 13% for 53 coordination numbers. Between like materials the Tauc gap did no better than predicting no change. There were too few cases to judge dielectric constant κ. No formation energy or thermal conductivity was compared.", "properties": {"density": {"bar": "met", "least_change_taken_as_resolved": "10%"}, "Young's modulus": {"bar": "missed, with an error in a change of 20%, against a bar of 13% and 44% for predicting no change", "least_change_taken_as_resolved": "22%"}, "refractive index": {"bar": "missed, with an error in a change of 11%, against a bar of 3.5% and 22% for predicting no change", "least_change_taken_as_resolved": "13%"}, "mean bond length": {"bar": "missed, with an error in a change of 2.7% among films, against a bar of 2% and 22% for predicting no change", "least_change_taken_as_resolved": "4%"}, "mean coordination number": {"bar": "missed, with an error in a change of 13% (15% among films), against a bar of 10% and 69% for predicting no change", "least_change_taken_as_resolved": "17%"}}, "failed": {"Tauc gap, between like materials": "an error in a change of 29%, against a bar of 9% and 24% for predicting no change"}}, "atoms_in_the_cell": {"Se": 24, "Si": 37, "Te": 39}, "density_g_per_cm3": 3.727, "youngs_modulus_gpa": 14.835, "mean_coordination": 2.74, "mean_bond_length_angstrom": 2.436, "formation_energy_ev_per_atom": -0.137, "bulk_modulus_gpa": 10.441, "shear_modulus_gpa": 5.872, "failures": [], "structure_from_the_learned_potential": {"cubic_cell_side_angstrom": 15.232, "positions_angstrom": {"Se": [[13.734, 12.485, 12.147], [8.731, 13.951, 4.348], [7.885, 1.271, 10.784], [1.439, 9.713, 6.077], [9.836, 14.502, 0.421], [11.404, 8.238, 12.518], [11.488, 5.54, 5.561], [4.894, 13.626, 11.164], [11.434, 12.113, 2.801], [13.89, 12.751, 7.921], [2.834, 2.786, 5.89], [7.351, 5.089, 1.654], [11.577, 1.867, 14.008], [8.75, 6.118, 11.632], [11.825, 15.08, 6.109], [2.874, 5.219, 12.385], [1.331, 0.715, 3.067], [10.566, 5.579, 15.004], [13.573, 4.498, 1.349], [4.733, 7.69, 10.116], [14.521, 5.87, 13.274], [10.125, 11.867, 12.735], [3.551, 0.884, 9.14], [8.16, 8.137, 14.769]], "Si": [[8.353, 12.749, 11.549], [2.786, 8.723, 9.495], [11.702, 13.495, 12.453], [9.692, 7.046, 13.475], [0.088, 4.797, 15.14], [11.964, 12.848, 6.653], [6.619, 13.437, 5.172], [5.49, 12.184, 14.31], [15.198, 4.261, 2.949], [6.537, 13.654, 12.786], [4.231, 5.786, 8.913], [2.716, 4.47, 10.208], [10.27, 5.75, 7.505], [0.958, 1.721, 5.094], [6.842, 0.793, 12.798], [8.733, 13.978, 7.989], [8.582, 4.002, 3.243], [9.535, 15.12, 6.126], [4.304, 2.727, 10.283], [1.999, 1.917, 7.857], [1.596, 2.732, 2.019], [14.821, 12.571, 14.161], [5.134, 11.368, 10.831], [13.541, 12.4, 1.993], [1.948, 7.894, 7.415], [11.672, 14.865, 14.38], [10.848, 6.719, 10.905], [5.113, 12.172, 2.737], [14.531, 9.167, 6.779], [3.484, 13.087, 15.132], [1.676, 6.224, 0.997], [1.325, 6.855, 12.774], [9.449, 5.831, 4.539], [9.804, 1.59, 0.258], [12.662, 11.711, 4.726], [9.058, 14.598, 10.231], [8.963, 6.611, 1.04]], "Te": [[2.86, 11.5, 1.793], [6.097, 4.076, 9.076], [8.931, 2.339, 6.333], [4.174, 0.125, 0.488], [14.188, 3.232, 4.994], [7.576, 2.38, 14.662], [13.909, 14.528, 0.47], [4.558, 1.926, 12.685], [0.862, 8.705, 11.161], [12.762, 9.209, 4.975], [6.886, 2.638, 4.513], [6.006, 11.01, 4.784], [6.947, 11.699, 1.068], [7.521, 10.849, 10.11], [1.173, 2.53, 14.782], [14.897, 6.814, 7.549], [4.028, 5.473, 0.715], [1.822, 13.035, 13.195], [7.975, 6.189, 6.549], [2.029, 8.234, 14.775], [13.771, 10.397, 8.854], [14.35, 10.594, 0.436], [0.538, 0.095, 6.936], [11.544, 14.927, 10.412], [12.327, 4.681, 10.8], [3.97, 3.44, 2.558], [10.54, 2.599, 2.472], [6.273, 14.079, 7.562], [4.951, 14.543, 3.61], [9.626, 7.88, 3.081], [9.946, 11.761, 7.727], [10.949, 7.861, 8.685], [3.387, 11.115, 9.022], [4.92, 10.081, 12.996], [14.892, 12.71, 4.077], [0.965, 6.538, 3.386], [3.75, 6.403, 6.508], [10.441, 3.703, 9.022], [0.599, 3.55, 9.21]]}}, "structure_relaxed_by_dft": {"cubic_cell_side_angstrom": 15.218, "positions_angstrom": {"Se": [[13.694, 12.417, 12.166], [8.768, 14.082, 4.37], [7.886, 1.276, 10.818], [1.386, 9.731, 6.072], [9.822, 14.434, 0.474], [11.298, 8.196, 12.584], [11.498, 5.567, 5.484], [4.88, 13.587, 11.107], [11.47, 12.219, 2.867], [13.981, 12.727, 7.953], [2.779, 2.83, 5.901], [7.24, 5.002, 1.72], [11.485, 1.834, 14.037], [8.755, 6.019, 11.508], [11.869, 15.138, 6.242], [2.948, 5.244, 12.37], [1.351, 0.735, 3.081], [10.408, 5.423, 14.936], [13.505, 4.555, 1.347], [4.755, 7.696, 10.049], [14.537, 5.916, 13.238], [10.089, 11.846, 12.713], [3.591, 0.92, 9.11], [7.972, 7.951, 14.682]], "Si": [[8.336, 12.726, 11.517], [2.798, 8.696, 9.419], [11.689, 13.455, 12.479], [9.574, 6.928, 13.421], [0.055, 4.873, 15.145], [12.022, 12.895, 6.738], [6.638, 13.497, 5.121], [5.482, 12.139, 14.248], [15.132, 4.284, 2.951], [6.512, 13.599, 12.738], [4.262, 5.781, 8.851], [2.802, 4.481, 10.202], [10.364, 5.791, 7.481], [0.932, 1.734, 5.091], [6.795, 0.741, 12.796], [8.741, 13.965, 8.006], [8.504, 3.961, 3.318], [9.577, 15.147, 6.196], [4.386, 2.732, 10.277], [2.003, 1.955, 7.884], [1.568, 2.769, 2.042], [14.826, 12.488, 14.151], [5.124, 11.335, 10.759], [13.573, 12.431, 2.044], [1.955, 7.88, 7.345], [11.652, 14.819, 14.414], [10.871, 6.696, 10.912], [5.172, 12.206, 2.675], [14.477, 9.14, 6.776], [3.465, 13.026, 15.051], [1.616, 6.317, 1.019], [1.372, 6.863, 12.738], [9.427, 5.817, 4.517], [9.733, 1.531, 0.318], [12.679, 11.774, 4.794], [9.054, 14.597, 10.241], [8.835, 6.482, 0.994]], "Te": [[2.914, 11.465, 1.774], [6.128, 4.074, 8.98], [8.991, 2.393, 6.391], [3.884, 0.121, 0.402], [14.127, 3.218, 4.986], [7.458, 2.23, 14.749], [13.966, 14.477, 0.446], [4.518, 1.876, 12.665], [0.862, 8.663, 11.08], [12.691, 9.256, 4.998], [6.842, 2.662, 4.704], [6.092, 11.053, 4.72], [6.953, 11.609, 0.974], [7.52, 10.831, 10.045], [1.177, 2.622, 14.778], [14.89, 6.765, 7.46], [3.979, 5.586, 0.791], [1.828, 12.731, 13.103], [8.054, 6.293, 6.584], [2.048, 8.28, 14.719], [13.78, 10.37, 8.883], [14.305, 10.584, 0.504], [0.529, 0.13, 6.972], [11.537, 14.899, 10.442], [12.409, 4.704, 10.811], [3.927, 3.494, 2.594], [10.476, 2.61, 2.496], [6.296, 14.067, 7.547], [5.103, 14.617, 3.467], [9.618, 7.796, 2.965], [10.004, 11.765, 7.77], [11.055, 7.876, 8.705], [3.381, 11.095, 8.944], [4.925, 10.031, 12.917], [14.947, 12.692, 4.129], [0.875, 6.592, 3.405], [3.773, 6.418, 6.442], [10.533, 3.737, 9.009], [0.647, 3.597, 9.281]]}}, "run_times": ["melt and quench on a learned NEP in LAMMPS, and an anneal on PET-MAD-S 1.6, 6 runs (100 atoms): 1,126 to 1,448 s each on 4 vCPUs (AMD EPYC).", "r²SCAN+rVV10 relaxation in VASP, 6 runs (100 atoms): 1,002 to 1,678 s each on 16 vCPUs (AMD EPYC).", "r²SCAN response to a field in VASP, 3 runs (100 atoms): 1,133 to 5,865 s each on 16 vCPUs (AMD EPYC, Intel Xeon).", "r²SCAN+rVV10 force constants in VASP, 3 runs (100 atoms): 659 to 737 s each on 16 vCPUs (AMD EPYC, Intel Xeon).", "r²SCAN+rVV10 elastic constants in VASP, 6 runs (100 atoms): 641 to 1,568 s each on 16 vCPUs (AMD EPYC, Intel Xeon).", "HSE06 levels in VASP, 4 runs (100 atoms): 188 to 323 s each on 16 vCPUs (AMD EPYC).", "r²SCAN optical spectrum in VASP, 4 runs (100 atoms): 420 to 650 s each on 16 vCPUs (AMD EPYC, Intel Xeon).", "r²SCAN response to a field in VASP, with no result: 107 s on 16 vCPUs (AMD EPYC)."]}